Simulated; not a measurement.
{"material": "amorphous Be₀.₆Ta₀.₄O₁.₆ on 4H-SiC", "family": "amorphous insulators on GaN and silicon carbide", "design": {"channel": "4H-SiC", "host": "Be", "guest": "Ta", "share": 0.4, "nitrogen": 0}, "what": "one periodic stack of amorphous Be₀.₆Ta₀.₄O₁.₆ and 4H-SiC(0001), with two interfaces", "formula": "Be24Ta16C120H24O76Si120", "method": "Quenched from the melt with the learned potential PET-MAD, and partly relaxed in r²SCAN with the channel's inner planes held. The barriers use this stack's line-up, HSE06 edges for the channel, and dielectric-dependent PBE0 edges for the vibrating glass. The channel is two mirrored halves, whose backs are capped with hydrogen and face each other across a gap.", "check_against_measurements": {"summary": "Barriers for holes were compared with 18 photoemission values from three groups, mostly of simple oxides on GaN. A change of insulator within one group's values was 0.63 eV off, against 1.03 eV for predicting no change, but among the metal oxides alone it was hardly better than predicting no change. Barriers for electrons failed the same check (1.6 eV off, no better than no change), and oxynitrides, the interface's own dipole and the other properties are unchecked.", "properties": {"barrier for holes": {"bar": "missed, with an error in a change of 0.63 eV, where 0.5 was allowed and predicting no change gives 1.03", "least_change_taken_as_resolved": "0.65 eV"}}, "failed": {"barrier for electrons": "an error in a change of 1.63 eV, against a bar of 0.50 and 1.60 for predicting no change"}}, "known_limit": "Against 12 measured cases on GaN and SiC, ten of this method's conduction edges were within about 0.8 eV, as often high as low. MgO's was about 3 eV too low, and that of an oxide of Al and Ti 1.5 eV too high. So a change in the barrier for electrons between insulators was no better than predicting none.", "caveats": ["By our own rule, a cell is partly crystallised if its cations' strongest Bragg peak is over half a perfect crystal's. Glassy ones have 0.15 to 0.4 of it, and some lie between.", "The hybrid's gaps of these glasses can miss those of real films by about 2 eV either way. Silica's is 9.9 eV against a measured 8.9 (Afanas'ev and Stesmans, 2000), and MgO's barriers on GaN are 2.3 eV for holes and 0.1 for electrons, against a measured 1.2 and 2.8 (Supardan and colleagues, 2019)."], "quench_ps": 13.8, "partly_crystallised": false, "strongest_bragg_peak_of_the_cations": 0.148, "barriers_ev": {"electrons": 0.476, "holes": 2.609}, "r2scan_gap_at_one_k_point_ev": 2.486, "largest_force_left_ev_angstrom": 0.104, "structure_from_learned_potential": {"lattice_angstrom": [[9.228, 5.328, 0.0], [-9.228, 5.328, 0.0], [0.0, 0.0, 44.78]], "sites_fractional": [["Si", 0.9925, 0.5003, 0.6104], ["Si", 0.1636, 0.8413, 0.6145], ["Si", 0.9967, 0.005, 0.6107], ["Si", 0.1614, 0.3373, 0.6112], ["Si", 0.3237, 0.6633, 0.6132], ["Si", 0.3316, 0.1729, 0.6115], ["Si", 0.4975, 0.4986, 0.6116], ["Si", 0.6677, 0.8262, 0.6147], ["Si", 0.5026, 0.0036, 0.6115], ["Si", 0.6664, 0.3348, 0.6126], ["Si", 0.8272, 0.6613, 0.6125], ["Si", 0.8305, 0.1664, 0.6125], ["C", 0.1624, 0.6723, 0.5989], ["C", 0.3322, 0.0029, 0.5994], ["C", 0.165, 0.1711, 0.5971], ["C", 0.33, 0.5011, 0.5983], ["C", 0.4978, 0.8308, 0.6008], ["C", 0.4987, 0.3328, 0.5977], ["C", 0.6639, 0.6634, 0.5976], ["C", 0.828, 0.9979, 0.5982], ["C", 0.6664, 0.1681, 0.5979], ["C", 0.8298, 0.5005, 0.5967], ["C", 0.9962, 0.8348, 0.5996], ["C", 0.996, 0.3347, 0.597], ["Si", 0.166, 0.6684, 0.5562], ["Si", 0.3329, 0.0003, 0.5562], ["Si", 0.1665, 0.168, 0.5553], ["Si", 0.3326, 0.5002, 0.5559], ["Si", 0.4999, 0.8324, 0.5569], ["Si", 0.5, 0.3332, 0.5558], ["Si", 0.6664, 0.6662, 0.5559], ["Si", 0.8319, 0.9991, 0.5561], ["Si", 0.6671, 0.1672, 0.5559], ["Si", 0.8324, 0.5, 0.5554], ["Si", 0.9992, 0.8331, 0.5564], ["Si", 0.9991, 0.3332, 0.5554], ["C", 0.1667, 0.5, 0.5418], ["C", 0.3333, 0.8333, 0.5418], ["C", 0.1667, 1.0, 0.5418], ["C", 0.3333, 0.3333, 0.5418], ["C", 0.5, 0.6667, 0.5418], ["C", 0.5, 0.1667, 0.5418], ["C", 0.6667, 0.5, 0.5418], ["C", 0.8333, 0.8333, 0.5418], ["C", 0.6667, 1.0, 0.5418], ["C", 0.8333, 0.3333, 0.5418], ["C", 0.0, 0.6667, 0.5418], ["C", 0.0, 0.1667, 0.5418], ["Si", 0.1667, 0.5, 0.4995], ["Si", 0.3333, 0.8333, 0.4995], ["Si", 0.1667, 1.0, 0.4995], ["Si", 0.3333, 0.3333, 0.4995], ["Si", 0.5, 0.6667, 0.4995], ["Si", 0.5, 0.1667, 0.4995], ["Si", 0.6667, 0.5, 0.4995], ["Si", 0.8333, 0.8333, 0.4995], ["Si", 0.6667, 1.0, 0.4995], ["Si", 0.8333, 0.3333, 0.4995], ["Si", 0.0, 0.6667, 0.4995], ["Si", 0.0, 0.1667, 0.4995], ["C", 0.1667, 0.6667, 0.4854], ["C", 0.3333, 0.0, 0.4854], ["C", 0.1667, 0.1667, 0.4854], ["C", 0.3333, 0.5, 0.4854], ["C", 0.5, 0.8333, 0.4854], ["C", 0.5, 0.3333, 0.4854], ["C", 0.6667, 0.6667, 0.4854], ["C", 0.8333, 0.0, 0.4854], ["C", 0.6667, 0.1667, 0.4854], ["C", 0.8333, 0.5, 0.4854], ["C", 0.0, 0.8333, 0.4854], ["C", 0.0, 0.3333, 0.4854], ["Si", 0.1667, 0.6667, 0.4433], ["Si", 0.3333, 0.0, 0.4433], ["Si", 0.1667, 0.1667, 0.4433], ["Si", 0.3333, 0.5, 0.4433], ["Si", 0.5, 0.8333, 0.4433], ["Si", 0.5, 0.3333, 0.4433], ["Si", 0.6667, 0.6667, 0.4433], ["Si", 0.8333, 0.0, 0.4433], ["Si", 0.6667, 0.1667, 0.4433], ["Si", 0.8333, 0.5, 0.4433], ["Si", 0.0, 0.8333, 0.4433], ["Si", 0.0, 0.3333, 0.4433], ["C", 1.0, 0.5, 0.4294], ["C", 0.1667, 0.8333, 0.4294], ["C", 0.0, 0.0, 0.4294], ["C", 0.1667, 0.3333, 0.4294], ["C", 0.3333, 0.6667, 0.4294], ["C", 0.3333, 0.1667, 0.4294], ["C", 0.5, 0.5, 0.4294], ["C", 0.6667, 0.8333, 0.4294], ["C", 0.5, 1.0, 0.4294], ["C", 0.6667, 0.3333, 0.4294], ["C", 0.8333, 0.6667, 0.4294], ["C", 0.8333, 0.1667, 0.4294], ["Si", 1.0, 0.5, 0.3871], ["Si", 0.1667, 0.8333, 0.3871], ["Si", 0.0, 0.0, 0.3871], ["Si", 0.1667, 0.3333, 0.3871], ["Si", 0.3333, 0.6667, 0.3871], ["Si", 0.3333, 0.1667, 0.3871], ["Si", 0.5, 0.5, 0.3871], ["Si", 0.6667, 0.8333, 0.3871], ["Si", 0.5, 1.0, 0.3871], ["Si", 0.6667, 0.3333, 0.3871], ["Si", 0.8333, 0.6667, 0.3871], ["Si", 0.8333, 0.1667, 0.3871], ["C", 0.1667, 0.6667, 0.373], ["C", 0.3333, 0.0, 0.373], ["C", 0.1667, 0.1667, 0.373], ["C", 0.3333, 0.5, 0.373], ["C", 0.5, 0.8333, 0.373], ["C", 0.5, 0.3333, 0.373], ["C", 0.6667, 0.6667, 0.373], ["C", 0.8333, 0.0, 0.373], ["C", 0.6667, 0.1667, 0.373], ["C", 0.8333, 0.5, 0.373], ["C", 0.0, 0.8333, 0.373], ["C", 0.0, 0.3333, 0.373], ["H", 0.1667, 0.6667, 0.3491], ["H", 0.3333, 0.0, 0.3491], ["H", 0.1667, 0.1667, 0.3491], ["H", 0.3333, 0.5, 0.3491], ["H", 0.5, 0.8333, 0.3491], ["H", 0.5, 0.3333, 0.3491], ["H", 0.6667, 0.6667, 0.3491], ["H", 0.8333, 0.0, 0.3491], ["H", 0.6667, 0.1667, 0.3491], ["H", 0.8333, 0.5, 0.3491], ["H", 0.0, 0.8333, 0.3491], ["H", 0.0, 0.3333, 0.3491], ["Si", 0.9978, 0.5031, 0.001], ["Si", 0.172, 0.8391, 0.9997], ["Si", 0.9989, 0.0028, 0.9987], ["Si", 0.1672, 0.335, 0.0], ["Si", 0.3304, 0.6639, 0.0001], ["Si", 0.3409, 0.1749, 0.9993], ["Si", 0.5018, 0.5059, 0.0014], ["Si", 0.6638, 0.8338, 0.0027], ["Si", 0.4963, 0.9989, 0.9985], ["Si", 0.6692, 0.3424, 0.9999], ["Si", 0.8342, 0.6714, 0.002], ["Si", 0.8279, 0.161, 0.998], ["C", 0.1667, 0.6683, 0.0141], ["C", 0.3371, 0.0065, 0.0139], ["C", 0.1683, 0.168, 0.0127], ["C", 0.3327, 0.5, 0.0149], ["C", 0.4959, 0.834, 0.0145], ["C", 0.5031, 0.34, 0.0145], ["C", 0.6669, 0.6696, 0.0155], ["C", 0.833, 0.0007, 0.0144], ["C", 0.6649, 0.1688, 0.012], ["C", 0.8333, 0.5034, 0.0155], ["C", 0.0031, 0.8386, 0.0135], ["C", 0.9966, 0.3314, 0.0124], ["Si", 0.1669, 0.6671, 0.0561], ["Si", 0.3345, 0.0014, 0.0559], ["Si", 0.167, 0.1665, 0.0556], ["Si", 0.3331, 0.4999, 0.0566], ["Si", 0.4986, 0.8336, 0.0563], ["Si", 0.5005, 0.3343, 0.0564], ["Si", 0.6666, 0.6669, 0.057], ["Si", 0.8338, 0.0005, 0.0563], ["Si", 0.6663, 0.1669, 0.0553], ["Si", 0.8331, 0.5003, 0.0568], ["Si", 0.0009, 0.8348, 0.0559], ["Si", 0.9989, 0.3324, 0.0555], ["C", 0.1667, 0.5, 0.0702], ["C", 0.3333, 0.8333, 0.0702], ["C", 0.1667, 1.0, 0.0702], ["C", 0.3333, 0.3333, 0.0702], ["C", 0.5, 0.6667, 0.0702], ["C", 0.5, 0.1667, 0.0702], ["C", 0.6667, 0.5, 0.0702], ["C", 0.8333, 0.8333, 0.0702], ["C", 0.6667, 1.0, 0.0702], ["C", 0.8333, 0.3333, 0.0702], ["C", 0.0, 0.6667, 0.0702], ["C", 0.0, 0.1667, 0.0702], ["Si", 0.1667, 0.5, 0.1125], ["Si", 0.3333, 0.8333, 0.1125], ["Si", 0.1667, 1.0, 0.1125], ["Si", 0.3333, 0.3333, 0.1125], ["Si", 0.5, 0.6667, 0.1125], ["Si", 0.5, 0.1667, 0.1125], ["Si", 0.6667, 0.5, 0.1125], ["Si", 0.8333, 0.8333, 0.1125], ["Si", 0.6667, 1.0, 0.1125], ["Si", 0.8333, 0.3333, 0.1125], ["Si", 0.0, 0.6667, 0.1125], ["Si", 0.0, 0.1667, 0.1125], ["C", 0.1667, 0.6667, 0.1265], ["C", 0.3333, 0.0, 0.1265], ["C", 0.1667, 0.1667, 0.1265], ["C", 0.3333, 0.5, 0.1265], ["C", 0.5, 0.8333, 0.1265], ["C", 0.5, 0.3333, 0.1265], ["C", 0.6667, 0.6667, 0.1265], ["C", 0.8333, 0.0, 0.1265], ["C", 0.6667, 0.1667, 0.1265], ["C", 0.8333, 0.5, 0.1265], ["C", 0.0, 0.8333, 0.1265], ["C", 0.0, 0.3333, 0.1265], ["Si", 0.1667, 0.6667, 0.1687], ["Si", 0.3333, 0.0, 0.1687], ["Si", 0.1667, 0.1667, 0.1687], ["Si", 0.3333, 0.5, 0.1687], ["Si", 0.5, 0.8333, 0.1687], ["Si", 0.5, 0.3333, 0.1687], ["Si", 0.6667, 0.6667, 0.1687], ["Si", 0.8333, 0.0, 0.1687], ["Si", 0.6667, 0.1667, 0.1687], ["Si", 0.8333, 0.5, 0.1687], ["Si", 0.0, 0.8333, 0.1687], ["Si", 0.0, 0.3333, 0.1687], ["C", 1.0, 0.5, 0.1826], ["C", 0.1667, 0.8333, 0.1826], ["C", 0.0, 0.0, 0.1826], ["C", 0.1667, 0.3333, 0.1826], ["C", 0.3333, 0.6667, 0.1826], ["C", 0.3333, 0.1667, 0.1826], ["C", 0.5, 0.5, 0.1826], ["C", 0.6667, 0.8333, 0.1826], ["C", 0.5, 1.0, 0.1826], ["C", 0.6667, 0.3333, 0.1826], ["C", 0.8333, 0.6667, 0.1826], ["C", 0.8333, 0.1667, 0.1826], ["Si", 1.0, 0.5, 0.2249], ["Si", 0.1667, 0.8333, 0.2249], ["Si", 0.0, 0.0, 0.2249], ["Si", 0.1667, 0.3333, 0.2249], ["Si", 0.3333, 0.6667, 0.2249], ["Si", 0.3333, 0.1667, 0.2249], ["Si", 0.5, 0.5, 0.2249], ["Si", 0.6667, 0.8333, 0.2249], ["Si", 0.5, 1.0, 0.2249], ["Si", 0.6667, 0.3333, 0.2249], ["Si", 0.8333, 0.6667, 0.2249], ["Si", 0.8333, 0.1667, 0.2249], ["C", 0.1667, 0.6667, 0.239], ["C", 0.3333, 0.0, 0.239], ["C", 0.1667, 0.1667, 0.239], ["C", 0.3333, 0.5, 0.239], ["C", 0.5, 0.8333, 0.239], ["C", 0.5, 0.3333, 0.239], ["C", 0.6667, 0.6667, 0.239], ["C", 0.8333, 0.0, 0.239], ["C", 0.6667, 0.1667, 0.239], ["C", 0.8333, 0.5, 0.239], ["C", 0.0, 0.8333, 0.239], ["C", 0.0, 0.3333, 0.239], ["H", 0.1667, 0.6667, 0.2629], ["H", 0.3333, 0.0, 0.2629], ["H", 0.1667, 0.1667, 0.2629], ["H", 0.3333, 0.5, 0.2629], ["H", 0.5, 0.8333, 0.2629], ["H", 0.5, 0.3333, 0.2629], ["H", 0.6667, 0.6667, 0.2629], ["H", 0.8333, 0.0, 0.2629], ["H", 0.6667, 0.1667, 0.2629], ["H", 0.8333, 0.5, 0.2629], ["H", 0.0, 0.8333, 0.2629], ["H", 0.0, 0.3333, 0.2629], ["O", 0.1644, 0.488, 0.9082], ["Ta", 0.339, 0.1052, 0.833], ["Be", 0.8235, 0.479, 0.6615], ["Ta", 0.9035, 0.0379, 0.9257], ["Ta", 0.1053, 0.0636, 0.734], ["O", 0.9795, 0.2055, 0.9027], ["O", 0.6755, 0.3727, 0.9633], ["O", 0.2772, 0.6307, 0.6486], ["O", 0.8364, 0.4744, 0.698], ["O", 0.493, 0.1413, 0.8587], ["O", 0.6525, 0.4392, 0.8552], ["O", 0.1761, 0.7527, 0.8642], ["O", 0.992, 0.8941, 0.7616], ["O", 0.8888, 0.718, 0.8697], ["O", 0.1984, 0.8559, 0.9647], ["Ta", 0.8724, 0.5583, 0.9377], ["O", 0.863, 0.5984, 0.7452], ["O", 0.425, 0.6401, 0.6953], ["Be", 0.6274, 0.744, 0.8065], ["O", 0.0208, 0.7186, 0.9199], ["O", 0.4986, 0.9388, 0.8877], ["O", 0.5857, 0.7478, 0.746], ["O", 0.0854, 0.7262, 0.7778], ["Be", 0.6453, 0.9784, 0.9501], ["Be", 0.9594, 0.7335, 0.7622], ["O", 0.3157, 0.1817, 0.6487], ["O", 0.2005, 0.0305, 0.8632], ["O", 0.3953, 0.3581, 0.6982], ["O", 0.199, 0.2559, 0.7465], ["Be", 0.7511, 0.5654, 0.8769], ["Be", 0.7048, 0.681, 0.6655], ["O", 0.2532, 0.49, 0.8064], ["O", 0.781, 0.2692, 0.8617], ["Be", 0.4964, 0.9138, 0.7916], ["O", 0.4062, 0.2959, 0.8247], ["O", 0.5231, 0.0218, 0.6482], ["Ta", 0.5287, 0.788, 0.8838], ["O", 0.8003, 0.1199, 0.962], ["Be", 0.3942, 0.3413, 0.6639], ["O", 0.0898, 0.7536, 0.711], ["Ta", 0.5139, 0.3382, 0.9331], ["O", 0.1371, 0.5391, 0.6948], ["Be", 0.5435, 0.4516, 0.8329], ["O", 0.329, 0.6413, 0.9639], ["O", 0.4908, 0.484, 0.6477], ["Ta", 0.9771, 0.9979, 0.8017], ["Be", 0.3069, 0.6679, 0.6832], ["O", 0.3368, 0.8382, 0.6908], ["Ta", 0.5125, 0.015, 0.6893], ["O", 0.9821, 0.4948, 0.6472], ["Be", 0.4044, 0.6099, 0.8221], ["O", 0.8308, 0.671, 0.9659], ["O", 0.4856, 0.6638, 0.9187], ["Be", 0.4482, 0.054, 0.8924], ["O", 0.8144, 0.6365, 0.6493], ["O", 0.6942, 0.8174, 0.8656], ["O", 0.6944, 0.516, 0.9133], ["O", 0.3723, 0.8241, 0.7612], ["Be", 0.3237, 0.9326, 0.9436], ["O", 0.982, 0.5116, 0.9652], ["O", 0.4881, 0.761, 0.8003], ["O", 0.1648, 0.8797, 0.6519], ["Ta", 0.1052, 0.8459, 0.8861], ["Be", 0.8575, 0.8519, 0.8673], ["O", 0.5083, 0.525, 0.9642], ["Be", 0.1832, 0.8238, 0.6832], ["O", 0.3522, 0.5361, 0.753], ["O", 0.1713, 0.0033, 0.8033], ["O", 0.3756, 0.6651, 0.8559], ["O", 0.6452, 0.0246, 0.7757], ["Be", 0.7377, 0.5344, 0.7207], ["O", 0.2874, 0.9519, 0.9106], ["Ta", 0.4925, 0.551, 0.7188], ["O", 0.5246, 0.2019, 0.912], ["Be", 0.6469, 0.2881, 0.8591], ["O", 0.9536, 0.9347, 0.9002], ["O", 0.1344, 0.3356, 0.6489], ["O", 0.8508, 0.1629, 0.6484], ["O", 0.6497, 0.9979, 0.7122], ["Ta", 0.2897, 0.4854, 0.9339], ["Be", 0.2089, 0.6285, 0.8576], ["Ta", 0.9542, 0.3522, 0.882], ["O", 0.4934, 0.9809, 0.9609], ["O", 0.9891, 0.0141, 0.9621], ["Be", 0.5594, 0.6818, 0.9499], ["O", 0.8837, 0.4253, 0.9105], ["Be", 0.9959, 0.1754, 0.6541], ["O", 0.681, 0.7994, 0.6499], ["Ta", 0.7156, 0.949, 0.7484], ["O", 0.0774, 0.4775, 0.8537], ["O", 0.0379, 0.193, 0.7939], ["Ta", 0.1672, 0.3892, 0.7726], ["Ta", 0.0047, 0.5592, 0.7217], ["O", 0.1741, 0.3437, 0.9634], ["O", 0.549, 0.5913, 0.8214], ["O", 0.7043, 0.9495, 0.9187], ["Be", 0.119, 0.485, 0.6605], ["O", 0.1335, 0.0462, 0.6951], ["O", 0.6843, 0.6363, 0.7004], ["Ta", 0.2536, 0.9001, 0.7741], ["O", 0.7734, 0.8714, 0.7912], ["O", 0.3979, 0.982, 0.8065], ["Be", 0.487, 0.2981, 0.7146], ["O", 0.9436, 0.9661, 0.8407], ["O", 0.6841, 0.3468, 0.6483], ["Be", 0.1603, 0.0403, 0.661], ["O", 0.3684, 0.3723, 0.9163], ["O", 0.4924, 0.1616, 0.7044], ["O", 0.5832, 0.426, 0.7349], ["O", 0.6459, 0.8273, 0.9662], ["O", 0.2676, 0.033, 0.7454], ["O", 0.9124, 0.0531, 0.7367], ["Be", 0.4312, 0.7047, 0.765], ["O", 0.3768, 0.2036, 0.9634], ["O", 0.0498, 0.4525, 0.7539], ["O", 0.02, 0.0412, 0.6472]]}, "structure_after_r2scan": {"lattice_angstrom": [[9.228, 5.328, 0.0], [-9.228, 5.328, 0.0], [0.0, 0.0, 44.78]], "sites_fractional": [["Si", 0.994, 0.4983, 0.61], ["Si", 0.1652, 0.8381, 0.6141], ["Si", 0.9979, 0.0026, 0.6106], ["Si", 0.1623, 0.3347, 0.6108], ["Si", 0.325, 0.6609, 0.6127], ["Si", 0.3324, 0.1698, 0.611], ["Si", 0.4971, 0.4954, 0.6116], ["Si", 0.6691, 0.8242, 0.6147], ["Si", 0.504, 0.0015, 0.6114], ["Si", 0.6676, 0.3332, 0.6124], ["Si", 0.8291, 0.6602, 0.6122], ["Si", 0.8317, 0.1643, 0.6123], ["C", 0.1636, 0.67, 0.5987], ["C", 0.3335, 0.0006, 0.5993], ["C", 0.1657, 0.1687, 0.5969], ["C", 0.3308, 0.4992, 0.598], ["C", 0.4989, 0.8289, 0.6008], ["C", 0.4996, 0.3308, 0.5975], ["C", 0.6644, 0.6613, 0.5977], ["C", 0.8289, 0.9959, 0.5981], ["C", 0.6673, 0.1665, 0.5979], ["C", 0.8311, 0.499, 0.5966], ["C", 0.9976, 0.8331, 0.5995], ["C", 0.9968, 0.3328, 0.5968], ["Si", 0.1662, 0.6681, 0.5561], ["Si", 0.3333, 0.9999, 0.5562], ["Si", 0.1667, 0.1677, 0.5553], ["Si", 0.3327, 0.4997, 0.5558], ["Si", 0.5001, 0.832, 0.5568], ["Si", 0.5002, 0.3328, 0.5557], ["Si", 0.6664, 0.6657, 0.5559], ["Si", 0.832, 0.9987, 0.5561], ["Si", 0.6674, 0.167, 0.5558], ["Si", 0.8325, 0.4997, 0.5553], ["Si", 0.9993, 0.8328, 0.5563], ["Si", 0.9991, 0.3329, 0.5553], ["C", 0.1667, 0.5, 0.5418], ["C", 0.3333, 0.8333, 0.5418], ["C", 0.1667, 1.0, 0.5418], ["C", 0.3333, 0.3333, 0.5418], ["C", 0.5, 0.6667, 0.5418], ["C", 0.5, 0.1667, 0.5418], ["C", 0.6667, 0.5, 0.5418], ["C", 0.8333, 0.8333, 0.5418], ["C", 0.6667, 1.0, 0.5418], ["C", 0.8333, 0.3333, 0.5418], ["C", 0.0, 0.6667, 0.5418], ["C", 0.0, 0.1667, 0.5418], ["Si", 0.1667, 0.5, 0.4995], ["Si", 0.3333, 0.8333, 0.4995], ["Si", 0.1667, 1.0, 0.4995], ["Si", 0.3333, 0.3333, 0.4995], ["Si", 0.5, 0.6667, 0.4995], ["Si", 0.5, 0.1667, 0.4995], ["Si", 0.6667, 0.5, 0.4995], ["Si", 0.8333, 0.8333, 0.4995], ["Si", 0.6667, 1.0, 0.4995], ["Si", 0.8333, 0.3333, 0.4995], ["Si", 0.0, 0.6667, 0.4995], ["Si", 0.0, 0.1667, 0.4995], ["C", 0.1667, 0.6667, 0.4854], ["C", 0.3333, 0.0, 0.4854], ["C", 0.1667, 0.1667, 0.4854], ["C", 0.3333, 0.5, 0.4854], ["C", 0.5, 0.8333, 0.4854], ["C", 0.5, 0.3333, 0.4854], ["C", 0.6667, 0.6667, 0.4854], ["C", 0.8333, 0.0, 0.4854], ["C", 0.6667, 0.1667, 0.4854], ["C", 0.8333, 0.5, 0.4854], ["C", 0.0, 0.8333, 0.4854], ["C", 0.0, 0.3333, 0.4854], ["Si", 0.1667, 0.6667, 0.4433], ["Si", 0.3333, 0.0, 0.4433], ["Si", 0.1667, 0.1667, 0.4433], ["Si", 0.3333, 0.5, 0.4433], ["Si", 0.5, 0.8333, 0.4433], ["Si", 0.5, 0.3333, 0.4433], ["Si", 0.6667, 0.6667, 0.4433], ["Si", 0.8333, 0.0, 0.4433], ["Si", 0.6667, 0.1667, 0.4433], ["Si", 0.8333, 0.5, 0.4433], ["Si", 0.0, 0.8333, 0.4433], ["Si", 0.0, 0.3333, 0.4433], ["C", 1.0, 0.5, 0.4294], ["C", 0.1667, 0.8333, 0.4294], ["C", 0.0, 0.0, 0.4294], ["C", 0.1667, 0.3333, 0.4294], ["C", 0.3333, 0.6667, 0.4294], ["C", 0.3333, 0.1667, 0.4294], ["C", 0.5, 0.5, 0.4294], ["C", 0.6667, 0.8333, 0.4294], ["C", 0.5, 1.0, 0.4294], ["C", 0.6667, 0.3333, 0.4294], ["C", 0.8333, 0.6667, 0.4294], ["C", 0.8333, 0.1667, 0.4294], ["Si", 1.0, 0.5, 0.3871], ["Si", 0.1667, 0.8333, 0.3871], ["Si", 0.0, 0.0, 0.3871], ["Si", 0.1667, 0.3333, 0.3871], ["Si", 0.3333, 0.6667, 0.3871], ["Si", 0.3333, 0.1667, 0.3871], ["Si", 0.5, 0.5, 0.3871], ["Si", 0.6667, 0.8333, 0.3871], ["Si", 0.5, 1.0, 0.3871], ["Si", 0.6667, 0.3333, 0.3871], ["Si", 0.8333, 0.6667, 0.3871], ["Si", 0.8333, 0.1667, 0.3871], ["C", 0.1667, 0.6667, 0.373], ["C", 0.3333, 0.0, 0.373], ["C", 0.1667, 0.1667, 0.373], ["C", 0.3333, 0.5, 0.373], ["C", 0.5, 0.8333, 0.373], ["C", 0.5, 0.3333, 0.373], ["C", 0.6667, 0.6667, 0.373], ["C", 0.8333, 0.0, 0.373], ["C", 0.6667, 0.1667, 0.373], ["C", 0.8333, 0.5, 0.373], ["C", 0.0, 0.8333, 0.373], ["C", 0.0, 0.3333, 0.373], ["H", 0.1667, 0.6667, 0.3491], ["H", 0.3333, 0.0, 0.3491], ["H", 0.1667, 0.1667, 0.3491], ["H", 0.3333, 0.5, 0.3491], ["H", 0.5, 0.8333, 0.3491], ["H", 0.5, 0.3333, 0.3491], ["H", 0.6667, 0.6667, 0.3491], ["H", 0.8333, 0.0, 0.3491], ["H", 0.6667, 0.1667, 0.3491], ["H", 0.8333, 0.5, 0.3491], ["H", 0.0, 0.8333, 0.3491], ["H", 0.0, 0.3333, 0.3491], ["Si", 0.9986, 0.5007, 0.0009], ["Si", 0.1735, 0.8369, 0.9997], ["Si", 0.0003, 0.001, 0.9991], ["Si", 0.1683, 0.334, 0.9994], ["Si", 0.3317, 0.6627, 0.9998], ["Si", 0.3414, 0.1718, 0.9994], ["Si", 0.5022, 0.5034, 0.0016], ["Si", 0.6656, 0.8321, 0.0028], ["Si", 0.4981, 0.9967, 0.9986], ["Si", 0.6701, 0.3396, 0.0], ["Si", 0.8344, 0.6692, 0.0017], ["Si", 0.8289, 0.159, 0.9981], ["C", 0.1673, 0.6661, 0.0139], ["C", 0.338, 0.0045, 0.014], ["C", 0.1696, 0.1674, 0.0124], ["C", 0.3333, 0.4986, 0.0146], ["C", 0.4976, 0.8322, 0.0143], ["C", 0.5037, 0.3376, 0.0144], ["C", 0.6677, 0.6676, 0.0155], ["C", 0.8342, 0.9991, 0.0145], ["C", 0.6661, 0.1672, 0.0119], ["C", 0.8343, 0.5017, 0.0152], ["C", 0.0038, 0.8362, 0.0132], ["C", 0.9979, 0.33, 0.0121], ["Si", 0.1669, 0.6666, 0.056], ["Si", 0.3347, 0.0011, 0.056], ["Si", 0.1673, 0.1666, 0.0555], ["Si", 0.333, 0.4995, 0.0564], ["Si", 0.4987, 0.8331, 0.0563], ["Si", 0.5006, 0.3339, 0.0564], ["Si", 0.6667, 0.6666, 0.057], ["Si", 0.8338, 0.0001, 0.0563], ["Si", 0.6663, 0.1666, 0.0554], ["Si", 0.8333, 0.5001, 0.0567], ["Si", 0.0009, 0.8342, 0.0558], ["Si", 0.9992, 0.3321, 0.0555], ["C", 0.1667, 0.5, 0.0702], ["C", 0.3333, 0.8333, 0.0702], ["C", 0.1667, 1.0, 0.0702], ["C", 0.3333, 0.3333, 0.0702], ["C", 0.5, 0.6667, 0.0702], ["C", 0.5, 0.1667, 0.0702], ["C", 0.6667, 0.5, 0.0702], ["C", 0.8333, 0.8333, 0.0702], ["C", 0.6667, 1.0, 0.0702], ["C", 0.8333, 0.3333, 0.0702], ["C", 0.0, 0.6667, 0.0702], ["C", 0.0, 0.1667, 0.0702], ["Si", 0.1667, 0.5, 0.1125], ["Si", 0.3333, 0.8333, 0.1125], ["Si", 0.1667, 1.0, 0.1125], ["Si", 0.3333, 0.3333, 0.1125], ["Si", 0.5, 0.6667, 0.1125], ["Si", 0.5, 0.1667, 0.1125], ["Si", 0.6667, 0.5, 0.1125], ["Si", 0.8333, 0.8333, 0.1125], ["Si", 0.6667, 1.0, 0.1125], ["Si", 0.8333, 0.3333, 0.1125], ["Si", 0.0, 0.6667, 0.1125], ["Si", 0.0, 0.1667, 0.1125], ["C", 0.1667, 0.6667, 0.1265], ["C", 0.3333, 0.0, 0.1265], ["C", 0.1667, 0.1667, 0.1265], ["C", 0.3333, 0.5, 0.1265], ["C", 0.5, 0.8333, 0.1265], ["C", 0.5, 0.3333, 0.1265], ["C", 0.6667, 0.6667, 0.1265], ["C", 0.8333, 0.0, 0.1265], ["C", 0.6667, 0.1667, 0.1265], ["C", 0.8333, 0.5, 0.1265], ["C", 0.0, 0.8333, 0.1265], ["C", 0.0, 0.3333, 0.1265], ["Si", 0.1667, 0.6667, 0.1687], ["Si", 0.3333, 0.0, 0.1687], ["Si", 0.1667, 0.1667, 0.1687], ["Si", 0.3333, 0.5, 0.1687], ["Si", 0.5, 0.8333, 0.1687], ["Si", 0.5, 0.3333, 0.1687], ["Si", 0.6667, 0.6667, 0.1687], ["Si", 0.8333, 0.0, 0.1687], ["Si", 0.6667, 0.1667, 0.1687], ["Si", 0.8333, 0.5, 0.1687], ["Si", 0.0, 0.8333, 0.1687], ["Si", 0.0, 0.3333, 0.1687], ["C", 1.0, 0.5, 0.1826], ["C", 0.1667, 0.8333, 0.1826], ["C", 0.0, 0.0, 0.1826], ["C", 0.1667, 0.3333, 0.1826], ["C", 0.3333, 0.6667, 0.1826], ["C", 0.3333, 0.1667, 0.1826], ["C", 0.5, 0.5, 0.1826], ["C", 0.6667, 0.8333, 0.1826], ["C", 0.5, 1.0, 0.1826], ["C", 0.6667, 0.3333, 0.1826], ["C", 0.8333, 0.6667, 0.1826], ["C", 0.8333, 0.1667, 0.1826], ["Si", 1.0, 0.5, 0.2249], ["Si", 0.1667, 0.8333, 0.2249], ["Si", 0.0, 0.0, 0.2249], ["Si", 0.1667, 0.3333, 0.2249], ["Si", 0.3333, 0.6667, 0.2249], ["Si", 0.3333, 0.1667, 0.2249], ["Si", 0.5, 0.5, 0.2249], ["Si", 0.6667, 0.8333, 0.2249], ["Si", 0.5, 1.0, 0.2249], ["Si", 0.6667, 0.3333, 0.2249], ["Si", 0.8333, 0.6667, 0.2249], ["Si", 0.8333, 0.1667, 0.2249], ["C", 0.1667, 0.6667, 0.239], ["C", 0.3333, 0.0, 0.239], ["C", 0.1667, 0.1667, 0.239], ["C", 0.3333, 0.5, 0.239], ["C", 0.5, 0.8333, 0.239], ["C", 0.5, 0.3333, 0.239], ["C", 0.6667, 0.6667, 0.239], ["C", 0.8333, 0.0, 0.239], ["C", 0.6667, 0.1667, 0.239], ["C", 0.8333, 0.5, 0.239], ["C", 0.0, 0.8333, 0.239], ["C", 0.0, 0.3333, 0.239], ["H", 0.1667, 0.6667, 0.2629], ["H", 0.3333, 0.0, 0.2629], ["H", 0.1667, 0.1667, 0.2629], ["H", 0.3333, 0.5, 0.2629], ["H", 0.5, 0.8333, 0.2629], ["H", 0.5, 0.3333, 0.2629], ["H", 0.6667, 0.6667, 0.2629], ["H", 0.8333, 0.0, 0.2629], ["H", 0.6667, 0.1667, 0.2629], ["H", 0.8333, 0.5, 0.2629], ["H", 0.0, 0.8333, 0.2629], ["H", 0.0, 0.3333, 0.2629], ["O", 0.2064, 0.5172, 0.9044], ["Ta", 0.3487, 0.091, 0.832], ["Be", 0.8284, 0.4763, 0.6609], ["Ta", 0.9087, 0.0353, 0.9265], ["Ta", 0.1123, 0.051, 0.734], ["O", 0.9895, 0.2112, 0.9053], ["O", 0.6778, 0.3677, 0.963], ["O", 0.2794, 0.6266, 0.6483], ["O", 0.8431, 0.4688, 0.6975], ["O", 0.4974, 0.13, 0.8592], ["O", 0.661, 0.4283, 0.8553], ["O", 0.1769, 0.7138, 0.8704], ["O", 0.9975, 0.8802, 0.7617], ["O", 0.8977, 0.7084, 0.8707], ["O", 0.2041, 0.8521, 0.9648], ["Ta", 0.8741, 0.5546, 0.9378], ["O", 0.8682, 0.588, 0.7452], ["O", 0.4279, 0.6264, 0.6949], ["Be", 0.6361, 0.7323, 0.8067], ["O", 0.0212, 0.7244, 0.9229], ["O", 0.5023, 0.9265, 0.8863], ["O", 0.5923, 0.7355, 0.7459], ["O", 0.0907, 0.7111, 0.7776], ["Be", 0.6499, 0.9742, 0.9501], ["Be", 0.9644, 0.7205, 0.7627], ["O", 0.316, 0.1753, 0.6483], ["O", 0.2049, 0.999, 0.8611], ["O", 0.4006, 0.3472, 0.6978], ["O", 0.21, 0.2428, 0.7468], ["Be", 0.7587, 0.5543, 0.8772], ["Be", 0.7174, 0.6863, 0.6658], ["O", 0.2644, 0.4775, 0.8062], ["O", 0.7795, 0.2497, 0.8609], ["Be", 0.5031, 0.8993, 0.7912], ["O", 0.4178, 0.2824, 0.8237], ["O", 0.5268, 0.0168, 0.6481], ["Ta", 0.5416, 0.781, 0.884], ["O", 0.8015, 0.1166, 0.9621], ["Be", 0.3954, 0.3331, 0.6635], ["O", 0.096, 0.7432, 0.7106], ["Ta", 0.5154, 0.3281, 0.9333], ["O", 0.141, 0.5298, 0.6943], ["Be", 0.5521, 0.4387, 0.8326], ["O", 0.3302, 0.6409, 0.9634], ["O", 0.4862, 0.4761, 0.6474], ["Ta", 0.9853, 0.9862, 0.8014], ["Be", 0.3127, 0.6584, 0.6827], ["O", 0.3436, 0.8299, 0.6904], ["Ta", 0.5206, 0.0056, 0.689], ["O", 0.9849, 0.4925, 0.6469], ["Be", 0.412, 0.5965, 0.8233], ["O", 0.8243, 0.6642, 0.9654], ["O", 0.5049, 0.6619, 0.9194], ["Be", 0.4535, 0.0418, 0.8928], ["O", 0.8193, 0.6365, 0.6491], ["O", 0.7055, 0.8112, 0.8651], ["O", 0.6965, 0.5067, 0.913], ["O", 0.3793, 0.8085, 0.7614], ["Be", 0.3315, 0.9262, 0.9443], ["O", 0.9807, 0.5039, 0.9646], ["O", 0.4965, 0.7484, 0.8006], ["O", 0.1674, 0.873, 0.6517], ["Ta", 0.1145, 0.8253, 0.8868], ["Be", 0.8696, 0.846, 0.8682], ["O", 0.5099, 0.5206, 0.9641], ["Be", 0.19, 0.8167, 0.6828], ["O", 0.3611, 0.5228, 0.7528], ["O", 0.1806, 0.9944, 0.802], ["O", 0.3891, 0.6453, 0.8577], ["O", 0.6512, 0.0123, 0.7752], ["Be", 0.7465, 0.5274, 0.72], ["O", 0.2967, 0.9424, 0.911], ["Ta", 0.4997, 0.5406, 0.7184], ["O", 0.5283, 0.1937, 0.9117], ["Be", 0.6494, 0.2757, 0.8597], ["O", 0.9546, 0.9341, 0.8998], ["O", 0.1345, 0.3315, 0.6485], ["O", 0.8525, 0.1599, 0.6483], ["O", 0.6558, 0.9836, 0.712], ["Ta", 0.3044, 0.4899, 0.9343], ["Be", 0.2191, 0.586, 0.8692], ["Ta", 0.9512, 0.3381, 0.881], ["O", 0.4973, 0.9774, 0.9608], ["O", 0.9931, 0.0103, 0.9623], ["Be", 0.5829, 0.6787, 0.9497], ["O", 0.905, 0.4463, 0.906], ["Be", 0.9972, 0.1715, 0.6544], ["O", 0.6845, 0.7982, 0.65], ["Ta", 0.7223, 0.9364, 0.7483], ["O", 0.088, 0.4477, 0.8537], ["O", 0.0433, 0.1807, 0.7937], ["Ta", 0.1756, 0.3766, 0.7728], ["Ta", 0.0105, 0.5496, 0.7217], ["O", 0.178, 0.3454, 0.9624], ["O", 0.5591, 0.5785, 0.8211], ["O", 0.7098, 0.9482, 0.9182], ["Be", 0.1209, 0.4803, 0.6598], ["O", 0.1388, 0.0363, 0.695], ["O", 0.6928, 0.6321, 0.7001], ["Ta", 0.2593, 0.8842, 0.7736], ["O", 0.7804, 0.8597, 0.791], ["O", 0.4059, 0.9693, 0.8061], ["Be", 0.494, 0.2886, 0.7137], ["O", 0.9532, 0.9521, 0.8403], ["O", 0.6868, 0.3466, 0.6481], ["Be", 0.1621, 0.034, 0.6607], ["O", 0.3753, 0.3692, 0.9164], ["O", 0.4993, 0.1511, 0.7041], ["O", 0.5919, 0.4172, 0.7336], ["O", 0.6522, 0.8246, 0.966], ["O", 0.2723, 0.0136, 0.7443], ["O", 0.9202, 0.0406, 0.7368], ["Be", 0.4396, 0.6898, 0.7655], ["O", 0.3782, 0.1966, 0.9632], ["O", 0.0597, 0.4403, 0.7533], ["O", 0.0219, 0.0376, 0.6472]]}, "definitions": "The barrier for holes is the channel's valence edge less the insulator's, and that for electrons is the insulator's conduction edge less the channel's. By our own rule, the glass's valence edge passes over one filled level for every 20 anions, which in oxides usually puts it 0.2 to 0.7 eV under the highest, and with nitrogen can put it further. Its conduction edge passes over up to as many empty levels that are spread over fewer than ten atoms.", "run_times": ["r²SCAN and HSE06 on the channel's crystal (8 atoms): 8 s on 16 vCPUs (Intel Xeon).", "melt, quench and vibrations of the glass with PET-MAD, 6 runs (117 atoms): 2,863 to 4,003 s each on 4 vCPUs (AMD EPYC).", "r²SCAN relaxation of the glass in the DFT code, 6 runs (117 atoms): 340 to 501 s each on 16 vCPUs (AMD EPYC, Intel Xeon).", "levels of the glass in the DFT code, once with HSE06 and twice with dielectric-dependent PBE0, 6 runs (117 atoms): 192 to 860 s each on 16 vCPUs (AMD EPYC, Intel Xeon).", "melt and quench of the insulator on the channel with PET-MAD, 10 runs (284 atoms): 579 to 1,883 s each on 16 vCPUs (AMD EPYC, Intel Xeon).", "r²SCAN relaxation of the stack in the DFT code, 10 runs (380 atoms): 166 to 688 s each on 16 vCPUs (Intel Xeon)."]}